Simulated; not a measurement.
{"formula": "Rb2PdF6", "space_group": "Fm-3m", "property": "spin–orbit splittings at the band edges", "method": {"name": "r²SCAN with spin–orbit coupling", "program": "dft", "known_error": "In our tests on 11 semiconductors with no atom heavier than tellurium, r²SCAN's split-off energies were typically 5% under the measured ones (in Carrier and Wei, arXiv:cond-mat/0403409), while its gaps are usually too narrow, and its spin splittings have had only one test against measurement (Sakano et al., arXiv:1205.3005)."}, "notes": ["The bands, and so the gap, were made self-consistent with spin–orbit coupling, with no atom moved.", "The crystal has an inversion, which with time reversal keeps every level twofold, so no band's spins are split.", "The remaining notes are on the crystal's structure and ground state.", "In our tests on compounds of Rh, Ir, Pd, Pt or Au with oxygen or a halogen, the gap in r²SCAN was typically 30 to 50% narrower than HSE06's, which may itself be too wide."], "structure": {"cell": {"a": 8.538}, "sites": [["Rb", "8c", 0.25, 0.25, 0.25], ["Pd", "4a", 0, 0, 0], ["F", "24e", 0.2246, 0, 0]], "relaxed_in": "r²SCAN", "starting_structure": "a calculated one from the Materials Project"}, "values": {"r²SCAN_gap_without_the_coupling_eV": 2.82, "r²SCAN_gap_with_the_coupling_eV": 2.73, "valence_top_at": "X", "conduction_bottom_at": "X", "valence_spin_splitting_meV": 0, "valence_spin_splitting_coefficient_α_eV_Å": 0, "conduction_spin_splitting_meV": 0, "conduction_spin_splitting_coefficient_α_eV_Å": 0}, "ground_state": {"method": "r²SCAN", "program": "dft", "energy_above_hull_meV_per_atom": 0, "magnetic_order": "none"}, "notes_on_the_results": {"notes": ["Without the coupling, the valence edge at X has three levels within 264 meV. With it, the second pair of levels there lies 170 meV lower than the first, and the third 390 meV lower. The closest fit to one threefold level has a split-off energy of 213 meV, with the reverse of the coupling's sign in p orbitals. That doesn't count as a value, since unrelated levels can fit an energy so far under their spread by chance.", "Without the coupling, the conduction edge isn't a threefold level that lies clear of the other bands, so it gets no split-off energy."]}, "run_times": {"this_property": ["r²SCAN+SOC single point with band energies (9 atoms, 4×4×4 k-mesh, with a search for the band edges over many further k-points): 5 s on 16 vCPUs (AMD EPYC)."]}}